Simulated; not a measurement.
{"formula": "CaTiO3", "space_group": "Pnma", "property": "relaxed structure and formation energy", "method": {"name": "r²SCAN", "program": "dft", "known_error": "On oxides and halides in our tests, it missed measured formation enthalpies by 0.07 eV per atom and volumes by 1% on average. Its competing phases and elements may have used one too. Put on one zero, their energies agreed within 0.13 meV per atom in nine of ten, but about one magnetic run in fifty ended in another state."}, "notes": ["A learned potential took the relaxation's first steps, and DFT finished it. No distortion of lower symmetry was looked for, except any that an order of spins or orbitals brings, so the crystal may be unstable against one.", "The hull is built from a list of measured and predicted phases of these elements, in the same method. Most of those were relaxed by a learned potential and then loosely by DFT, which in a few left the potential's cell as it was.", "In our tests the cohesive energies of 22 transition metals missed by 0.4 eV per atom on average, and a compound carries its elements' errors in proportion.", "A label such as O1 counts that element's sites, in the structure's order.", "The formation energy is relative to fcc Ca, ω-Ti (lower in r²SCAN than its usual form) and O₂ molecules.", "The gap in r²SCAN is typically 20 to 30% too narrow, by our tests."], "structure": {"cell": {"a": 5.451, "b": 7.624, "c": 5.362}, "sites": [["Ca", "4c", 0.042, 0.25, 0.4913], ["Ti", "4a", 0, 0, 0], ["O", "4c", 0.481, 0.25, 0.5768], ["O", "8d", 0.21, 0.5403, 0.7094]], "relaxed_in": "r²SCAN", "before_relaxation": {"source": "a measured one from the Crystallography Open Database", "space_group": "Pnma", "cell": {"a": 5.436, "b": 7.639, "c": 5.379}, "sites": [["Ca", "4c", 0.0357, 0.25, 0.4922], ["Ti", "4a", 0, 0, 0], ["O", "4c", 0.4828, 0.25, 0.5736], ["O", "8d", 0.2107, 0.5375, 0.7113]]}}, "values": {"formation_energy_eV_per_atom": -3.447, "energy_above_hull_meV_per_atom": 0, "cohesive_energy_eV_per_atom": 6.51, "band_gap_eV": 2.83, "gap_is_direct": true, "least_direct_gap_eV": 2.83, "density_g_per_cm3": 4.05, "volume_Å3_per_atom": 11.14, "magnetic_order": "none", "dimensions_of_bonding": 3, "is_polar": false, "nearest_neighbours_Å": {"Ti–O": 1.95, "Ca–O": 2.34}, "neighbours": {"Ca": "8 O at 2.34 to 2.67 Å [2 more O at 3.06 to 3.09 Å]", "Ti": "6 O (2 at 1.95 and 4 at 1.96 Å) [TiO₆ octahedron]", "O1": "2 Ti at 1.95 Å (155° apart) and 2 Ca at 2.34 and 2.44 Å", "O2": "2 Ti at 1.96 Å (154° apart) and 3 Ca (1 at 2.37, 1 at 2.58 and 1 at 2.67 Å)"}, "shortest_distances_of_other_pairs_Å": {"Ca–Ti": 3.14, "Ca–Ca": 3.76, "Ti–Ti": 3.81}, "lowest_mixture_of_other_formulas": [{"formula": "Ca4Ti3O10", "space_group": "Pbca", "share_of_atoms": 0.567, "formation_energy_eV_per_atom": -3.415, "structure_is_from": "the Materials Project"}, {"formula": "Ca2Ti3O8", "space_group": "C2/m", "share_of_atoms": 0.433, "formation_energy_eV_per_atom": -3.415, "structure_is_from": "the Materials Project"}], "energy_above_that_mixture_meV_per_atom": -32}, "measured": ["Measured at 298 K: a = 5.436 Å, b = 7.639 Å and c = 5.379 Å (Ali and Yashima, Journal of Solid State Chemistry, 2005; COD 1567488). The relaxed volume is 0.2% smaller. In the measured cell, the relaxed fractional coordinates put every atom within 0.04 Å of its measured place.", "The measured enthalpy of formation is −3.442 eV per atom, at room temperature, taken here to be of the form with space group Pnma (quoted by Friedrich et al., arXiv:1811.08952, 2018).", "The measured band gap is 3.5 eV, at an unstated temperature, taken here to be of the form with space group Pnma (quoted by Rödel et al., arXiv:1705.10755, 2017).", "The measured bulk modulus is 175 GPa, by ultrasonic interferometry, on a polycrystal (Sinelnikov et al., Physics and Chemistry of Minerals, 1998).", "The measured isotropic shear modulus is 106 GPa, by ultrasonic interferometry, on a polycrystal (Sinelnikov et al., Physics and Chemistry of Minerals, 1998).", "The measured heat capacity is 19.53 J/(K·mol of atoms), at 298 K (assessed by Robie and Hemingway, U.S. Geological Survey Bulletin 2131, 1995).", "The measured standard entropy is 18.73 J/(K·mol of atoms), at 298 K (assessed by Robie and Hemingway, U.S. Geological Survey Bulletin 2131, 1995).", "The measured thermal conductivity of the lattice is 4 W/(m K) (quoted by Ye et al., Advanced Science, 2026).", "The measured static permittivity is 170, at 300 K, by low-frequency dielectric measurement (quoted by Železný et al., Physical Review B, 2002).", "The measured electronic permittivity is 5.7, from 6 to 300 K, by infrared reflectivity, on a polydomain single crystal (Železný et al., Physical Review B, 2002).", "The measured quadrupole coupling of its Ca atoms is 2.09 MHz, for ⁴³Ca, by solid-state nuclear magnetic resonance, on a powder (Widdifield et al., Physical Chemistry Chemical Physics, 2014).", "The measured isotropic chemical shift of its Ca atoms is 21 ppm, relative to aqueous CaCl₂, by solid-state NMR, on a powder (Widdifield et al., 2014).", "The measured span of the chemical-shift tensor of its Ca atoms is 53 ppm, by solid-state NMR, on a powder (Widdifield et al., 2014).", "The measured asymmetry of the field gradient of its Ca atoms is 0.75, by solid-state nuclear magnetic resonance, on a powder (Widdifield et al., Physical Chemistry Chemical Physics, 2014).", "A measured enthalpy of formation is usually for about 298 K, and from the elements in their standard states. It includes zero-point motion and the heat that the compound and its elements take up from 0 K, which a calculated formation energy leaves out.", "A measured gap includes the effects of vibrations and of spin–orbit coupling, which usually narrow it, and an optical one is lower again by the exciton's binding. Where the gap is indirect, a value that isn't said to be direct or indirect may be the lowest direct gap.", "Measured: band gap 3.51 eV (powder, 295 K, UV-vis).", "Measured: band gap 3.4 eV (single crystal).", "Measured: band gap 3.5 eV (powder).", "Measured: density 4.02 g/cm³ (298 K).", "Measured: density 4.1 g/cm³ (orthorhombic phase II, 298 K).", "Measured: density 4.1 g/cm³ (orthorhombic).", "Measured: formation enthalpy -1660.6 kJ/mol, or -3.4422 eV/atom (298 K).", "Measured: formation enthalpy -3.4422 eV/atom (298 K).", "Measured: formation enthalpy -1661 kJ/mol (298 K, Kubaschewski's thermochemical tables).", "Measured: smallest direct gap 3.5 eV (orthorhombic perovskite, Gamma-Gamma, approximate).", "Measured: volume 11.18 Å³/atom (298 K, diffraction).", "Measured: volume 11.18 Å³/atom (diffraction).", "Measured: volume 11.17 Å³/atom (diffraction)."], "notes_on_the_results": {"notes": ["Through its 8 O, Ca shares faces with 2 Ti, edges with 4 Ca and 4 Ti, and corners with 6 Ca and 2 Ti. Through its 6 O, Ti shares faces with 2 Ca, edges with 4 Ca, and corners with 2 Ca and 6 Ti (Ti–O–Ti 154 to 155°).", "Another structure of this formula, one from the Materials Project in space group Cmcm, lies 12 meV per atom above the crystal.", "The relaxed crystal is itself among the listed phases, one from the Materials Project, and the Materials Project or the COD lists a sample in its space group.", "No moments survive from a start with parallel spins.", "The band gap is direct, at Γ."]}, "run_times": {"relaxation_and_ground_state": ["r²SCAN single point, 2 runs (20 atoms): 20 s (36 k-points, spin-polarised) and 22 s (200 k-points) on 4 vCPUs (Intel Xeon).", "r²SCAN relaxation (20 atoms, 36 k-points, 5 steps): 25 s on 4 vCPUs (AMD EPYC 7R43).", "r²SCAN single point with band energies (20 atoms, 36 k-points, bands at 72 k-points): 6 s on 16 vCPUs (AMD EPYC).", "r²SCAN single point with band energies (20 atoms, 36 k-points, bands at 32 k-points): 3 s on one H100 GPU.", "Together these used 6.1 vCPU-minutes and 3 s of an H100."]}}